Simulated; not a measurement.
{"formula": "Y2Ru3Al", "space_group": "R-3m", "property": "Bader charges", "method": {"name": "r²SCAN, with Bader's analysis of the density", "program": "our DFT code", "known_error": "In our tests on over 100 crystals, our DFT code's and VASP's mean charges of an element differed by 0.01 e in the median, and by about 0.3 e at most, in perchlorates, where our DFT code's match a calculation with all the electrons."}, "notes": ["A Bader charge is not an oxidation state: in a salt it's usually smaller, and in an alloy it also counts how the atoms share the space.", "Our own script averages the atoms' charges, and gives any maximum of the density on a bond between two like atoms of a non-metal or metalloid to those atoms.", "Electrons between the atoms, as in an electride, count as an atom's unless the density has a maximum there.", "The remaining notes are on the crystal's structure and ground state.", "r²SCAN can give a metal moments that are too large, or that the real one lacks, and can choose the wrong order."], "caution": "The crystal's structure or ground state is in some doubt; see the notes after the results.", "values": {"mean_charges_e": {"Y": 1.56, "Ru": -1.44, "Al": 1.22}, "mean_basin_volumes_Å3": {"Y": 14.8, "Ru": 22.9, "Al": 9.8}}, "structure": {"cell": {"a": 5.43, "c": 12.693}, "sites": [["Y", "6c", 0, 0, 0.3756], ["Ru", "9d", 0.5, 0, 0.5], ["Al", "3a", 0, 0, 0]], "relaxed_in": "r²SCAN", "starting_structure": "a calculated one from the Alexandria database"}, "ground_state": {"method": "r²SCAN", "program": "our DFT code", "energy_above_hull_meV_per_atom": 0, "magnetic_order": "ferromagnetic", "kind_of_order_is_decided_in_this_method": false}, "notes_on_the_results": {"notes": ["The remaining notes are on the crystal's structure and ground state.", "The magnetic order is undecided, since the lowest states are too close to rank with confidence.", "The ground state leaves out spin–orbit coupling, which is strong on Ru, and can change or remove the moments, and with them the order and any gap."]}, "run_times": {"this_property": ["Our DFT code, r²SCAN single point with Bader charges (6 atoms, 1,024 k-points, spin-polarised): 55 s on 4 vCPUs (AMD EPYC)."]}}